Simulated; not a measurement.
{"formula": "LiSrBO3", "space_group": "P2_1/c", "property": "band gap under pressure", "method": {"name": "r²SCAN, from cells of slightly less and more volume with the shape and atoms relaxed, at 0 K", "program": "dft", "known_error": "In our tests of r²SCAN on nine mostly stiff crystals without moments, the gap's dE/d ln V was on average 1.0 eV from the measured one and its dE/dP 7 meV per GPa, though a soft crystal's error per GPa can be many times that."}, "notes": ["The remaining notes are on the crystal's structure and ground state.", "The gap in r²SCAN is typically 20 to 30% too narrow, by our tests."], "caution": "Some of these results are doubtful; see the notes after them.", "values": {"gap_slope_with_pressure_meV_per_GPa": null, "gap_slope_with_log_volume_eV": null, "least_direct_gap_slope_with_log_volume_eV": null, "hydrostatic_bulk_modulus_GPa": 56.6}, "structure": {"cell": {"a": 6.478, "b": 6.699, "c": 7.682, "beta": 122.64}, "sites": [["Li", "4e", 0.0915, 0.0918, 0.1937], ["Sr", "4e", 0.3347, 0.6238, 0.135], ["B", "4e", 0.2359, 0.135, 0.9256], ["O", "4e", 0.0582, 0.1123, 0.7168], ["O", "4e", 0.2574, 0.5098, 0.5621], ["O", "4e", 0.3851, 0.1997, 0.4924]], "relaxed_in": "r²SCAN", "starting_structure": "a measured one from the Crystallography Open Database"}, "ground_state": {"method": "r²SCAN", "program": "dft", "energy_above_hull_meV_per_atom": 0, "band_gap_eV": 5.16, "magnetic_order": "none"}, "notes_on_the_results": {"notes": ["With 2% less and more volume (steps of 0.02 in ln V), and the shape and atoms relaxed, the pressure changes by +1.01 and −1.25 GPa, which is a bulk modulus of 56.6 GPa. Each 1% of volume changes a by 0.86%, b by −0.15% and c by 0.78%, and the angles too.", "The r²SCAN gap changes by +131 meV when squeezed and by −112 meV when stretched. Those make no single slope. The squeezed side alone gives a dE/d ln V of −6.54 eV and the stretched side −5.60, and neither counts as a result.", "The least direct gap changes by +143 meV when squeezed and by −126 meV when stretched. Those make no single slope. The squeezed side alone gives a dE/d ln V of −7.17 eV and the stretched side −6.31, and neither counts as a result."]}, "run_times": {"this_property": ["r²SCAN relaxation in a fixed cell, 9 runs (24 atoms, 150 k-points): from 14 s (2 steps) to 31 s (5 steps) on 16 vCPUs (AMD EPYC), summing to 3.6 min.", "r²SCAN single point with band energies, 3 runs (24 atoms, 36 k-points, bands at 61 k-points): 8 to 14 s each on 16 vCPUs (AMD EPYC), summing to 35 s.", "Together these used 66 vCPU-minutes."]}}